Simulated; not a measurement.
{"material": "amorphous AlErO₃ on monolayer MoTe₂", "family": "amorphous insulators on monolayer channels", "design": {"channel": "MoTe2", "host": "Al", "guest": "Er", "share": 0.5, "nitrogen": 0}, "what": "one cell of amorphous AlErO₃", "formula": "Al22Er22O66", "method": "Quenched from the melt with the learned potential PET-MAD, which also gave the vibrations, and relaxed with its cell in r²SCAN (our DFT code). The gap with vibrations is from one snapshot, so its difference from the gap at rest is noisy. A gap is at Γ. It passes over one filled level for every 20 anions, and up to as many empty ones that are spread over fewer than ten atoms. The optical permittivity is from r²SCAN in VASP.", "check_against_measurements": {"summary": "This method failed its check, against 20 barriers for holes by photoemission on MoS₂ and WS₂ of one or more layers. A change of insulator was 1.31 eV off (root mean square), where 0.5 was allowed and predicting no change gives 1.28. The values were 1.0 eV off, and the worst, one each of TiO₂ and ZnO, 2.5 eV. Three changes of channel on silica were 0.95 eV off, against 0.57. Six conduction edges by internal photoemission were from 0.4 eV too low to 1.4 eV too high. These figures are from before hydrogen was tethered to the anions in the melt. The channel's gap, which the barrier for electrons subtracts, is unchecked, as are the density, the permittivity and the bonds.", "properties": {}}, "known_limit": "Where our DFT code holds a lanthanide's 4f shell in the core, it uses pslibrary's PAW files with an added f projector. That projector was set by agreement with VASP, so a repeat in VASP isn't wholly independent.", "caveats": ["The learned potential treated Er as Y. DFT has Er with its 4f shell in the core, so the edges leave out any 4f levels.", "By our own rule, a cell is partly crystallised if its cations' strongest Bragg peak is over half a perfect crystal's. Glassy ones have 0.15 to 0.4 of it, and some lie between.", "The hybrid's gaps of these glasses can miss those of real films by about 2 eV either way. Silica's is 9.9 eV against a measured 8.9 (Afanas'ev and Stesmans, 2000)."], "quench_ps": 13.8, "partly_crystallised": false, "density_g_cm3": 6.164, "optical_permittivity_zz": 3.173, "gap_ev": {"r2scan": 4.379, "hse06": 5.403, "dielectric_dependent_pbe0": 6.76, "dielectric_dependent_pbe0_with_vibrations": 6.675}, "cations": {"Al": {"anions_around": 4.273, "median_bond_angstrom": 1.776}, "Er": {"anions_around": 6.545, "median_bond_angstrom": 2.275}}, "largest_force_left_ev_angstrom": 0.02, "structure_from_learned_potential": {"lattice_angstrom": [[11.443, 0.0, 0.0], [0.0, 11.443, 0.0], [0.0, 0.0, 11.443]], "sites_fractional": [["Al", 0.815, 0.9527, 0.3229], ["O", 0.6519, 0.298, 0.1304], ["O", 0.8712, 0.4867, 0.4107], ["Al", 0.9516, 0.8197, 0.6741], ["O", 0.242, 0.5559, 0.6568], ["O", 0.9351, 0.2536, 0.3567], ["O", 0.664, 0.011, 0.8646], ["Er", 0.4001, 0.9117, 0.5241], ["O", 0.0547, 0.4402, 0.2288], ["O", 0.1001, 0.8194, 0.1883], ["O", 0.2359, 0.8455, 0.3713], ["O", 0.4924, 0.2384, 0.3725], ["O", 0.6188, 0.646, 0.7502], ["O", 0.8189, 0.0987, 0.0704], ["Er", 0.5887, 0.1231, 0.506], ["Al", 0.9616, 0.1183, 0.022], ["Er", 0.5647, 0.4197, 0.4682], ["O", 0.3219, 0.0385, 0.1946], ["Al", 0.9624, 0.0967, 0.7902], ["Er", 0.4999, 0.1364, 0.2119], ["O", 0.5379, 0.9539, 0.1252], ["Al", 0.0832, 0.2998, 0.6632], ["Al", 0.5615, 0.3447, 0.7335], ["O", 0.7165, 0.2853, 0.4489], ["Er", 0.6261, 0.8432, 0.7786], ["O", 0.7731, 0.0282, 0.4843], ["O", 0.3547, 0.419, 0.4429], ["O", 0.2216, 0.6189, 0.1292], ["O", 0.8552, 0.5591, 0.7221], ["Er", 0.8463, 0.3548, 0.7637], ["Er", 0.3884, 0.3925, 0.9884], ["O", 0.2138, 0.7754, 0.8996], ["O", 0.3202, 0.9854, 0.9587], ["O", 0.1503, 0.0681, 0.4903], ["Al", 0.3083, 0.4358, 0.5895], ["Al", 0.996, 0.537, 0.3379], ["O", 0.7066, 0.7848, 0.9421], ["Er", 0.2167, 0.6934, 0.4985], ["O", 0.9769, 0.2159, 0.8988], ["O", 0.1023, 0.5625, 0.9206], ["O", 0.9547, 0.01, 0.347], ["Er", 0.8254, 0.6474, 0.912], ["Al", 0.6953, 0.1396, 0.7936], ["O", 0.3497, 0.8004, 0.13], ["O", 0.5905, 0.1979, 0.6913], ["Al", 0.2419, 0.7493, 0.2317], ["Al", 0.3863, 0.9391, 0.0916], ["Er", 0.7199, 0.943, 0.0409], ["Er", 0.033, 0.3907, 0.9804], ["O", 0.5953, 0.745, 0.2341], ["Al", 0.7195, 0.8928, 0.5352], ["O", 0.4241, 0.4493, 0.171], ["O", 0.1281, 0.5518, 0.4106], ["Er", 0.2423, 0.1496, 0.0534], ["Al", 0.7132, 0.5697, 0.6574], ["Al", 0.5926, 0.8935, 0.2765], ["O", 0.1834, 0.2257, 0.2781], ["Al", 0.3113, 0.8848, 0.8396], ["O", 0.9735, 0.249, 0.1248], ["O", 0.9515, 0.9973, 0.905], ["O", 0.8413, 0.8709, 0.1922], ["O", 0.3364, 0.6484, 0.3124], ["O", 0.7997, 0.8215, 0.6414], ["O", 0.2139, 0.3161, 0.5914], ["O", 0.721, 0.2628, 0.8802], ["O", 0.3993, 0.1001, 0.5468], ["O", 0.258, 0.942, 0.7049], ["O", 0.6158, 0.5099, 0.0563], ["O", 0.0016, 0.9674, 0.6606], ["O", 0.8255, 0.4487, 0.9448], ["O", 0.0829, 0.0403, 0.0876], ["O", 0.3823, 0.7331, 0.5855], ["Er", 0.0593, 0.5919, 0.7365], ["O", 0.5423, 0.3855, 0.8781], ["Er", 0.7325, 0.6416, 0.3477], ["Er", 0.2559, 0.4825, 0.2768], ["Er", 0.0531, 0.8543, 0.9713], ["O", 0.0552, 0.7337, 0.5986], ["O", 0.9477, 0.3031, 0.5796], ["Er", 0.9421, 0.1054, 0.5172], ["Er", 0.2997, 0.2151, 0.4452], ["O", 0.6954, 0.0376, 0.2605], ["O", 0.9414, 0.7182, 0.0436], ["O", 0.6645, 0.5902, 0.5141], ["O", 0.3637, 0.582, 0.9352], ["O", 0.0402, 0.398, 0.7699], ["O", 0.6826, 0.4146, 0.6655], ["O", 0.5856, 0.929, 0.5976], ["Al", 0.9526, 0.7657, 0.1863], ["Al", 0.8576, 0.3458, 0.4583], ["O", 0.7225, 0.8388, 0.3902], ["O", 0.6183, 0.4934, 0.3045], ["Er", 0.464, 0.6474, 0.1415], ["O", 0.4488, 0.4222, 0.656], ["Al", 0.5786, 0.4249, 0.1784], ["O", 0.8339, 0.1407, 0.7152], ["Al", 0.0466, 0.289, 0.2532], ["Al", 0.1505, 0.0233, 0.639], ["Er", 0.7962, 0.2049, 0.2166], ["Al", 0.2246, 0.636, 0.9757], ["O", 0.0884, 0.1517, 0.707], ["O", 0.443, 0.8132, 0.8169], ["O", 0.2091, 0.3291, 0.9991], ["O", 0.9651, 0.7572, 0.8148], ["Al", 0.6776, 0.3834, 0.9725], ["O", 0.5027, 0.9717, 0.3701], ["O", 0.9238, 0.6633, 0.2914], ["Er", 0.4239, 0.6336, 0.7442], ["Er", 0.138, 0.993, 0.2887], ["O", 0.4182, 0.2186, 0.0665]]}, "structure_after_r2scan": {"lattice_angstrom": [[10.996, 0.21, -0.166], [0.21, 11.589, 0.066], [-0.166, 0.066, 11.271]], "sites_fractional": [["Al", 0.7962, 0.9642, 0.3191], ["O", 0.6541, 0.3373, 0.1064], ["O", 0.8859, 0.491, 0.4357], ["Al", 0.9425, 0.8211, 0.6737], ["O", 0.2436, 0.5685, 0.6652], ["O", 0.9242, 0.2638, 0.3416], ["O", 0.6609, 0.01, 0.8628], ["Er", 0.3965, 0.9101, 0.5309], ["O", 0.0818, 0.4373, 0.2613], ["O", 0.1019, 0.8289, 0.1986], ["O", 0.2004, 0.9027, 0.474], ["O", 0.4936, 0.2264, 0.3836], ["O", 0.6284, 0.6459, 0.7651], ["O", 0.8133, 0.1088, 0.0577], ["Er", 0.5853, 0.1282, 0.5302], ["Al", 0.9606, 0.1224, 0.012], ["Er", 0.5699, 0.4141, 0.4647], ["O", 0.3156, 0.0132, 0.2025], ["Al", 0.97, 0.0887, 0.7764], ["Er", 0.4933, 0.1005, 0.2458], ["O", 0.5416, 0.9184, 0.1303], ["Al", 0.0952, 0.2836, 0.659], ["Al", 0.5533, 0.3548, 0.7341], ["O", 0.7205, 0.2773, 0.4726], ["Er", 0.6265, 0.8436, 0.7788], ["O", 0.754, 0.0202, 0.4737], ["O", 0.3657, 0.4209, 0.4306], ["O", 0.2053, 0.6144, 0.1211], ["O", 0.8584, 0.5526, 0.7201], ["Er", 0.8525, 0.3477, 0.7539], ["Er", 0.4087, 0.3722, 0.0164], ["O", 0.2072, 0.7735, 0.8998], ["O", 0.3149, 0.9832, 0.9607], ["O", 0.1257, 0.1096, 0.4789], ["Al", 0.2896, 0.4564, 0.5668], ["Al", 0.0184, 0.5336, 0.3689], ["O", 0.69, 0.7828, 0.9582], ["Er", 0.2099, 0.7113, 0.5139], ["O", 0.9826, 0.2123, 0.8845], ["O", 0.0978, 0.5586, 0.9126], ["O", 0.9416, 0.0175, 0.3438], ["Er", 0.8257, 0.6421, 0.9165], ["Al", 0.6935, 0.1424, 0.7995], ["O", 0.3586, 0.7821, 0.1132], ["O", 0.5731, 0.2058, 0.7022], ["Al", 0.237, 0.7404, 0.198], ["Al", 0.3807, 0.9263, 0.093], ["Er", 0.7173, 0.9534, 0.0451], ["Er", 0.0442, 0.3838, 0.9612], ["O", 0.5959, 0.6953, 0.2231], ["Al", 0.7031, 0.8882, 0.5261], ["O", 0.4413, 0.4707, 0.1735], ["O", 0.1539, 0.5357, 0.4551], ["Er", 0.2413, 0.1452, 0.0677], ["Al", 0.7106, 0.5685, 0.659], ["Al", 0.5724, 0.835, 0.2745], ["O", 0.183, 0.2036, 0.2647], ["Al", 0.309, 0.88, 0.8432], ["O", 0.9746, 0.2636, 0.1115], ["O", 0.9487, 0.9975, 0.8975], ["O", 0.833, 0.8732, 0.1947], ["O", 0.2843, 0.6856, 0.3349], ["O", 0.7853, 0.816, 0.6381], ["O", 0.2219, 0.3236, 0.5867], ["O", 0.7242, 0.2691, 0.8742], ["O", 0.3886, 0.0946, 0.5363], ["O", 0.2636, 0.937, 0.704], ["O", 0.6485, 0.5433, 0.0373], ["O", 0.9948, 0.9648, 0.6454], ["O", 0.8406, 0.4471, 0.9327], ["O", 0.0789, 0.0421, 0.0894], ["O", 0.3895, 0.7347, 0.5963], ["Er", 0.0535, 0.583, 0.7281], ["O", 0.5385, 0.401, 0.8792], ["Er", 0.7467, 0.6298, 0.3591], ["Er", 0.2746, 0.5079, 0.2788], ["Er", 0.0441, 0.8521, 0.9716], ["O", 0.0365, 0.7261, 0.5976], ["O", 0.9509, 0.2953, 0.5778], ["Er", 0.9239, 0.1114, 0.5113], ["Er", 0.292, 0.2235, 0.4419], ["O", 0.6903, 0.0659, 0.2455], ["O", 0.938, 0.7207, 0.0519], ["O", 0.6536, 0.5909, 0.514], ["O", 0.3742, 0.5813, 0.9342], ["O", 0.0526, 0.3893, 0.762], ["O", 0.6797, 0.4165, 0.6662], ["O", 0.5797, 0.9383, 0.6077], ["Al", 0.9528, 0.7666, 0.1974], ["Al", 0.8578, 0.3474, 0.4558], ["O", 0.7104, 0.8294, 0.3799], ["O", 0.668, 0.4684, 0.3094], ["Er", 0.5248, 0.6958, 0.0267], ["O", 0.4443, 0.4385, 0.6458], ["Al", 0.6015, 0.4723, 0.1703], ["O", 0.8264, 0.1379, 0.707], ["Al", 0.0491, 0.2915, 0.248], ["Al", 0.1544, 0.0057, 0.6037], ["Er", 0.7857, 0.2221, 0.1958], ["Al", 0.2254, 0.6293, 0.9674], ["O", 0.101, 0.1365, 0.7008], ["O", 0.4501, 0.7995, 0.8482], ["O", 0.2248, 0.3244, 0.0075], ["O", 0.9517, 0.7596, 0.8185], ["Al", 0.6888, 0.3953, 0.9619], ["O", 0.492, 0.9297, 0.364], ["O", 0.9447, 0.6613, 0.3074], ["Er", 0.4248, 0.6191, 0.7436], ["Er", 0.1301, 0.0054, 0.3022], ["O", 0.4286, 0.198, 0.0934]]}, "run_times": ["r²SCAN and HSE06 on the channel in our DFT code, 2 runs (3 to 12 atoms): 17 to 235 s each on 16 vCPUs (AMD EPYC, Intel Xeon).", "melt, quench and vibrations of the glass with PET-MAD, 6 runs (110 atoms): 2,322 to 3,211 s each on 4 vCPUs (AMD EPYC).", "r²SCAN relaxation of the glass in our DFT code, 6 runs (110 atoms): 105 to 1,560 s each on 16 vCPUs (AMD EPYC, Intel Xeon).", "levels of the glass in our DFT code, once with HSE06 and twice with dielectric-dependent PBE0, 6 runs (110 atoms): 203 to 401 s each on 16 vCPUs (AMD EPYC, Intel Xeon).", "melt and quench of the film with PET-MAD, 16 runs (162 atoms): 2,057 to 3,717 s each on 4 vCPUs (AMD EPYC).", "relaxation of the sheet on the film with PET-MAD and D3, 16 runs (198 atoms): 492 to 860 s each on 4 vCPUs (AMD EPYC, Intel Xeon).", "r²SCAN+rVV10 relaxation of the stack in our DFT code, 15 runs (198 atoms): 114 to 372 s each on 16 vCPUs (AMD EPYC, Intel Xeon).", "r²SCAN+rVV10 relaxation of the stack in our DFT code, with no result as it stopped with an error, 2 runs: 229 to 234 s each on 16 vCPUs (AMD EPYC)."]}